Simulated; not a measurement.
{"formula": "ScAl3N4", "space_group": "Cm", "property": "core-level binding energy in X-ray photoemission", "of": {"line": "N 1s"}, "method": {"name": "HSE06 without the valence electrons' spin–orbit coupling, with a core electron taken out of one atom in a supercell of 64 atoms, and the valence electrons relaxed (ΔSCF)", "program": "dft", "known_error": "In our tests without moments, this calculation in HSE06 missed 25 measured lines of B to Ti by 0.45 eV on average, mostly on the low side."}, "notes": ["The hole leaves the supercell charged. The DFT code adds 0.47 eV for its periodic images, with the electrons' permittivity of 4.7 to 4.9 that it gives in r²SCAN.", "Counted from the valence band's top, an energy tells as much of that top as of the atom's charge, and a spectrum that is counted from the Fermi level would lie higher.", "The sites of N are numbered as the structure lists them, and a value without a site is the mean over its atoms.", "The energies are the calculation's own, with no measured line to set their scale. In the supercell, the DFT code's search for a lower state of the electrons was off. Satellites, vibrations and surfaces are left out.", "The remaining notes are on the crystal's structure and ground state.", "The gap in r²SCAN is typically 20 to 30% too narrow, by our tests."], "structure": {"cell": {"a": 11.564, "b": 3.205, "c": 5.596, "beta": 118.94}, "sites": [["Sc", "2a", 0, 0, 0], ["Al", "2a", 0.2402, 0, 0.8994], ["Al", "2a", 0.4946, 0, 0.4882], ["Al", "2a", 0.7479, 0, 0.4151], ["N", "2a", 0.052, 0, 0.6956], ["N", "2a", 0.3007, 0, 0.2941], ["N", "2a", 0.5628, 0, 0.2479], ["N", "2a", 0.7946, 0, 0.7943]], "relaxed_in": "r²SCAN", "starting_structure": "an ordered model of a disordered alloy, made by putting other elements into a structure from the Materials Project or the Crystallography Open Database and relaxing it with the learned potential PET-OMat"}, "values": {"binding_energy_from_the_valence_band_top_eV": 393.41, "binding_energy_from_the_valence_band_top_by_site_eV": {"N1": 393.35, "N2": 393.85, "N3": 392.96, "N4": 393.48}, "counted_from": "the valence band's top"}, "ground_state": {"method": "r²SCAN", "program": "dft", "energy_above_hull_meV_per_atom": 157, "magnetic_order": "none"}, "notes_on_the_results": {"notes": ["The same calculation in plain r²SCAN gives a mean of 394.52 eV. Part of that difference is the core's own, and alike in all of the element's crystals."]}, "run_times": {"this_property": ["HSE06 single point (8 atoms, 64 k-points): 10 s on 16 vCPUs (AMD EPYC).", "r²SCAN DFPT permittivity and Born charges with their ground state (8 atoms, 96 k-points, further k-points of its own for the field's response): 9 s on 16 vCPUs (AMD EPYC).", "pydefect, image-charge correction: 2 s on 4 vCPUs (Intel Xeon).", "HSE06 ΔSCF core-level binding energy from a ground state and a spin-polarised core-hole run, 4 runs (64 atoms, 8 k-points): 11 to 13 min each on 16 vCPUs (AMD EPYC), summing to 48 min.", "r²SCAN single point (8 atoms, 64 k-points): 5 s on 4 vCPUs (AMD EPYC).", "r²SCAN ΔSCF core-level binding energy from a ground state and a spin-polarised core-hole run, 4 runs (64 atoms, 8 k-points): 34 to 36 s each on 16 vCPUs (AMD EPYC), summing to 2.4 min.", "Together these used 13 vCPU-hours."]}}